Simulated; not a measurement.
{"formula": "Ce3WO6Cl3", "space_group": "P6_3/m", "property": "magnetic ordering temperature, exchange couplings and magnons", "method": {"name": "r²SCAN+U (U = 1 eV on Ce and 3 eV on W) fit to collinear orders' energies, with a classical Monte Carlo", "program": "The DFT code and UppASD 6.0.2", "known_error": "Our tests had too few crystals with such spins to give its error."}, "notes": ["These values belong to the calculated collinear order, which may well not be the real one, and another order would have others.", "The couplings are from the energies of collinear orders, with the relaxed crystal held. 13 runs were made, in cells of up to 52 atoms. The k-meshes have 12 to 45 points. The order's distortion, which is averaged out of the structure, is left out of these runs too. It lowers the calculated order, so the model can understate that order's stability and its ordering temperature.", "The Curie–Weiss temperature is much rougher than an ordering temperature, and can have the wrong sign where couplings compete.", "With the same couplings, quantum spins S would have mean-field and Curie–Weiss temperatures (S + 1)/S times as large as these classical ones.", "With a U the couplings and magnons may still be too strong. Classical spins order too low, which can hide that in the temperature.", "The remaining notes are on the crystal's structure and ground state.", "In our tests on UO₂, CeO₂ and CeF₃, the gap in r²SCAN+U was about 1 to 3 eV too narrow (against the measured gaps in Chen and Kaltsoyannis, J. Phys. Chem. C 126, 11426, 2022; Lukens et al., Chemical Science, 2023; and Itoh et al., Journal of Luminescence, 2009).", "r²SCAN+U can choose the wrong magnetic order, or give one to a crystal that really has none."], "caution": "The crystal's structure or ground state is in some doubt; see the notes after the results.", "values": {"curie_temperature_K": null}, "structure": {"cell": {"a": 9.39, "c": 5.413}, "sites": [["Ce", "6h", 0.406, 0.0892, 0.25], ["W", "2c", "1/3", "2/3", 0.25], ["O", "12i", 0.1621, 0.5274, 0.0216], ["Cl", "6h", 0.0478, 0.8055, 0.25]], "relaxed_in": "r²SCAN+U (U = 1 eV on Ce and 3 eV on W)", "starting_structure": "a calculated one from the Materials Project"}, "ground_state": {"method": "r²SCAN+U", "program": "dft", "energy_above_hull_meV_per_atom": 0, "magnetic_order": "ferromagnetic", "kind_of_order_is_decided_in_this_method": false}, "notes_on_the_results": {"notes": ["Because of the f moments of Ce, none of the figures below is given as a value.", "They are fitted to E = −Σ J e·e over pairs of unit vectors, so a positive J favours parallel spins. There are 7 couplings, out to 6.6 Å, which take in those of longer bonds. Of the couplings, 3 are too small to tell from none, and taken as none. The fit misses the energies by 0.02 meV per spin, where those energies span 0.44 meV per spin. The spins are Ce 1.0 μB, by the orders' net moments. Spin–orbit coupling is left out, and the functional describes the f moments of Ce badly, so what follows may be far from the truth.", "The chief couplings in meV, each with the first atom's number of such neighbours: Ce–Ce +0.04 (2 at 4.03 Å), +0.16 (2 at 4.11 Å), +0.05 (4 at 4.40 Å), +0.03 (2 at 5.41 Å).", "All of one atom's couplings add up to: Ce +0.64 meV.", "In the model this order is stable against every small turn, so no spiral, canting or other order lies lower.", "In a classical Monte Carlo (UppASD) it orders at 1.7 K, against 2.5 K in mean field. The Curie–Weiss temperature is +2.5 K for these classical spins.", "Magnons, by UppASD's linear spin-wave theory without anisotropy: their band is 1.8 meV wide, and the stiffness D of ħω = Dq² is 3.1 meV Å². That is an exchange stiffness A of 0.02 pJ/m.", "The remaining notes are on the crystal's structure and ground state.", "The magnetic order is undecided, since the lowest states are too close to rank with confidence.", "An order of the f orbitals shifts atoms by up to 0.01 Å, which is averaged out in the structure that is given."]}, "run_times": {"this_property": ["r²SCAN+U single point, 2 runs (26 atoms, 45 k-points, spin-polarised): 5.8 to 9.4 min each on 4 vCPUs (Intel Xeon).", "r²SCAN+U single point, 11 runs (spin-polarised): from 2.7 min (26 atoms, 45 k-points) to 9.8 min (52 atoms, 3×3×3 k-mesh) on 16 vCPUs (Intel Xeon), summing to 52 min.", "UppASD, classical Heisenberg Monte Carlo temperature scan with the model's ground state and spin waves (6 spins and 30 couplings per cell, supercells of some thousands of spins): 22 s on 16 vCPUs (AMD EPYC).", "Together these used 15 vCPU-hours."]}}